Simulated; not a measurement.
{"material": "amorphous Al₂O₃ on monolayer MoTe₂", "family": "amorphous insulators on monolayer channels", "design": {"channel": "MoTe2", "host": "Al", "guest": null, "share": 0.2, "nitrogen": 0}, "what": "one periodic stack of amorphous Al₂O₃ and monolayer MoTe₂, with two interfaces", "formula": "Al68Mo12H8O106Te24", "method": "A stack is periodic, with one perfect trigonal prismatic sheet of 12 formula units between the two faces of a film of the insulator. The film was melted and quenched alone by the learned potential PET-MAD, with every mass set to 25 u, and four hydrogens on each face, which extra anions balance (two H₂O in an oxide). Restraints kept it within 21 Å, the anions apart, and each hydrogen on an anion near its face. That potential, with D3's dispersion, laid the sheet on the film and set the stack's height. Then r²SCAN+rVV10 relaxed its atoms for up to about eight steps at Γ, and r²SCAN at one other k-point lined up the sheet and the film's middle by the potentials at their atoms. The insulator's edges are medians over 6 cells of the glass alone, which PET-MAD quenched and r²SCAN relaxed. They are from PBE0 with 1/ε∞ of exact exchange, in one snapshot of PET-MAD's zero-point and 300 K vibrations. The sheet is cut from the 2H crystal, as r²SCAN+rVV10 relaxes that. Its edges are the free sheet's in HSE06, each moved as spin–orbit coupling moves r²SCAN's. The code is our DFT code, but for the crystal, the spin–orbit shifts and the glass's ε∞, which are VASP's.", "check_against_measurements": {"summary": "This method failed its check, against 20 barriers for holes by photoemission on MoS₂ and WS₂ of one or more layers. A change of insulator was 1.31 eV off (root mean square), where 0.5 was allowed and predicting no change gives 1.28. The values were 1.0 eV off, and the worst, one each of TiO₂ and ZnO, 2.5 eV. Three changes of channel on silica were 0.95 eV off, against 0.57. Six conduction edges by internal photoemission were from 0.4 eV too low to 1.4 eV too high. These figures are from before hydrogen was tethered to the anions in the melt. The channel's gap, which the barrier for electrons subtracts, is unchecked, as are the density, the permittivity and the bonds.", "properties": {}}, "caveats": ["The barriers rest on the dipoles of the film's faces, which the potential and the assumed amount of hydrogen set, and the standard errors leave that out. The potential feels no long-range field, and nothing keeps a film unpolarised. So a stack's barriers are for the film's middle, between faces whose own can differ by 2 eV. An insulator that is grown on a sheet may meet it quite differently, and its screening of the sheet's gap isn't included.", "A stack has a gap if r²SCAN gives it over 0.3 eV at its one k-point. The others are averaged in, and the mean is unsound if they are the majority.", "By our own rule, a cell is partly crystallised if its cations' strongest Bragg peak is over half a perfect crystal's. Glassy ones have 0.15 to 0.4 of it, and some lie between.", "The hybrid's gaps of these glasses can miss those of real films by about 2 eV either way. Silica's is 9.9 eV against a measured 8.9 (Afanas'ev and Stesmans, 2000).", "The quick quench leaves defects in some films, such as molecules of water, or silicon with under four anions."], "this_stack": {"electron_barrier_ev": 1.827, "hole_barrier_ev": 4.05, "r2scan_gap_at_one_k_point_ev": 1.523}, "mean_of_all_stacks": {"electron_barrier_ev": 1.482, "hole_barrier_ev": 4.395, "percent_with_a_gap": 100.0}, "partly_crystallised": false, "strongest_bragg_peak_of_the_cations": 0.158, "closest_pair_across_without_hydrogen": {"atoms": "Te–O", "angstrom": 3.13}, "hydrogens_on_no_anion": 0, "oxygens_with_two_or_more_hydrogens": 0, "quench_ps": 14.7, "structure_from_learned_potential": {"lattice_angstrom": [[12.271, 0.0, 0.0], [-6.135, 10.627, 0.0], [0.0, 0.0, 25.881]], "sites_fractional": [["Mo", 0.1496, 0.6688, 0.0683], ["Te", 0.8148, 0.3348, 0.9979], ["Te", 0.8157, 0.3355, 0.1362], ["Mo", 0.3163, 0.0028, 0.0682], ["Te", 0.9836, 0.6687, 0.9976], ["Te", 0.9824, 0.6686, 0.1366], ["Mo", 0.1485, 0.1682, 0.0672], ["Te", 0.8169, 0.8351, 0.9969], ["Te", 0.8166, 0.836, 0.1358], ["Mo", 0.3169, 0.5021, 0.0676], ["Te", 0.9834, 0.169, 0.997], ["Te", 0.9811, 0.1678, 0.1364], ["Mo", 0.4819, 0.8347, 0.0671], ["Te", 0.1508, 0.5029, 0.9988], ["Te", 0.1491, 0.5008, 0.1371], ["Mo", 0.4829, 0.3355, 0.0671], ["Te", 0.1499, 0.0021, 0.9979], ["Te", 0.1484, 0.0016, 0.137], ["Mo", 0.6501, 0.6689, 0.0665], ["Te", 0.3158, 0.335, 0.9981], ["Te", 0.3159, 0.3348, 0.1366], ["Mo", 0.8171, 0.0024, 0.0659], ["Te", 0.4826, 0.668, 0.9977], ["Te", 0.4839, 0.6694, 0.1369], ["Mo", 0.6481, 0.1705, 0.0661], ["Te", 0.3149, 0.8356, 0.9994], ["Te", 0.3165, 0.8355, 0.1377], ["Mo", 0.8165, 0.5026, 0.067], ["Te", 0.4809, 0.1685, 0.9973], ["Te", 0.4839, 0.17, 0.137], ["Mo", 0.9832, 0.8355, 0.0669], ["Te", 0.6498, 0.5017, 0.9973], ["Te", 0.6501, 0.5021, 0.1361], ["Mo", 0.9823, 0.3348, 0.0673], ["Te", 0.6489, 0.0016, 0.9968], ["Te", 0.6498, 0.0054, 0.1331], ["O", 0.1446, 0.33, 0.5278], ["O", 0.9308, 0.1961, 0.4558], ["O", 0.248, 0.2017, 0.5616], ["O", 0.6937, 0.1298, 0.4204], ["O", 0.6274, 0.9773, 0.3439], ["O", 0.8437, 0.3748, 0.4289], ["O", 0.9646, 0.5069, 0.6279], ["O", 0.6923, 0.2773, 0.8479], ["O", 0.5852, 0.7328, 0.4948], ["O", 0.0661, 0.6815, 0.2712], ["Al", 0.8035, 0.4573, 0.3709], ["O", 0.955, 0.2977, 0.6813], ["O", 0.2378, 0.5086, 0.7165], ["Al", 0.49, 0.6243, 0.5774], ["Al", 0.3664, 0.9337, 0.8402], ["O", 0.2483, 0.6662, 0.6391], ["O", 0.3263, 0.9517, 0.4981], ["O", 0.6981, 0.335, 0.6002], ["Al", 0.2821, 0.4294, 0.4866], ["Al", 0.9819, 0.7581, 0.4043], ["O", 0.8403, 0.8028, 0.5059], ["O", 0.5093, 0.3564, 0.8312], ["O", 0.2921, 0.7525, 0.7537], ["O", 0.1909, 0.2961, 0.438], ["Al", 0.2345, 0.8601, 0.7402], ["Al", 0.106, 0.0628, 0.5782], ["O", 0.2249, 0.9106, 0.8027], ["O", 0.5715, 0.2032, 0.7672], ["Al", 0.6634, 0.1399, 0.3479], ["O", 0.258, 0.3318, 0.819], ["Al", 0.5669, 0.8622, 0.5224], ["O", 0.143, 0.813, 0.6859], ["Al", 0.0133, 0.3831, 0.836], ["Al", 0.0025, 0.9109, 0.4977], ["Al", 0.3547, 0.1925, 0.6132], ["O", 0.4178, 0.4502, 0.4487], ["O", 0.0303, 0.6702, 0.5084], ["O", 0.9756, 0.4149, 0.2392], ["O", 0.2352, 0.6375, 0.3572], ["Al", 0.0559, 0.8206, 0.2914], ["O", 0.8228, 0.6196, 0.5846], ["Al", 0.6813, 0.2644, 0.4437], ["Al", 0.9658, 0.3343, 0.4179], ["O", 0.6522, 0.2854, 0.3729], ["O", 0.1265, 0.0785, 0.8385], ["O", 0.3337, 0.1699, 0.7661], ["O", 0.9705, 0.455, 0.8875], ["Al", 0.7712, 0.0615, 0.457], ["O", 0.3864, 0.98, 0.7238], ["Al", 0.3907, 0.8098, 0.6167], ["Al", 0.6022, 0.7572, 0.2733], ["O", 0.7225, 0.9131, 0.4263], ["Al", 0.043, 0.1885, 0.3307], ["Al", 0.6452, 0.248, 0.6574], ["O", 0.6671, 0.1137, 0.6498], ["O", 0.6754, 0.2317, 0.5127], ["O", 0.5404, 0.9827, 0.5634], ["Al", 0.7645, 0.6122, 0.2883], ["O", 0.0693, 0.2389, 0.7591], ["O", 0.5314, 0.1202, 0.3113], ["O", 0.6212, 0.9174, 0.7428], ["Al", 0.2423, 0.108, 0.3133], ["O", 0.4879, 0.8637, 0.6707], ["O", 0.4448, 0.6869, 0.2809], ["O", 0.0292, 0.0608, 0.5105], ["O", 0.1542, 0.4832, 0.8036], ["O", 0.395, 0.0904, 0.8538], ["Al", 0.825, 0.4275, 0.8585], ["Al", 0.3938, 0.9815, 0.3309], ["O", 0.9123, 0.0317, 0.3316], ["Al", 0.8092, 0.7559, 0.5726], ["Al", 0.5792, 0.3056, 0.5346], ["O", 0.847, 0.0356, 0.6971], ["O", 0.1104, 0.9165, 0.5473], ["O", 0.8729, 0.8161, 0.4036], ["O", 0.7077, 0.8266, 0.3238], ["O", 0.6892, 0.9183, 0.2458], ["Al", 0.1679, 0.8872, 0.6185], ["Al", 0.2217, 0.3943, 0.7624], ["O", 0.0494, 0.5655, 0.7173], ["O", 0.0743, 0.7281, 0.6021], ["O", 0.8995, 0.4409, 0.3247], ["O", 0.0778, 0.8689, 0.4513], ["O", 0.2968, 0.8611, 0.2919], ["O", 0.0928, 0.7862, 0.3554], ["Al", 0.9179, 0.1793, 0.7301], ["O", 0.6502, 0.6438, 0.2552], ["Al", 0.7065, 0.0679, 0.5822], ["O", 0.318, 0.5787, 0.4604], ["Al", 0.2497, 0.0629, 0.8187], ["Al", 0.9335, 0.3197, 0.295], ["O", 0.734, 0.9921, 0.8552], ["O", 0.3371, 0.0807, 0.3565], ["O", 0.7182, 0.5235, 0.3444], ["Al", 0.1817, 0.5898, 0.7536], ["Al", 0.0709, 0.2071, 0.4836], ["Al", 0.3718, 0.6195, 0.3383], ["Al", 0.3888, 0.331, 0.7912], ["O", 0.3909, 0.2311, 0.2831], ["O", 0.2247, 0.7506, 0.4507], ["Al", 0.7997, 0.3188, 0.5575], ["O", 0.6324, 0.6166, 0.4283], ["O", 0.7931, 0.5433, 0.8729], ["Al", 0.734, 0.7749, 0.4513], ["Al", 0.6625, 0.9728, 0.6777], ["O", 0.9198, 0.8914, 0.6068], ["Al", 0.4574, 0.8806, 0.7384], ["O", 0.7915, 0.1704, 0.3044], ["O", 0.1277, 0.9803, 0.2813], ["Al", 0.3065, 0.3413, 0.3858], ["Al", 0.1015, 0.2019, 0.8265], ["Al", 0.9544, 0.5312, 0.467], ["Al", 0.8567, 0.8668, 0.3425], ["Al", 0.4371, 0.1401, 0.7274], ["Al", 0.1584, 0.8238, 0.497], ["Al", 0.4538, 0.4546, 0.6758], ["O", 0.1885, 0.2012, 0.3446], ["Al", 0.938, 0.5245, 0.2619], ["O", 0.9046, 0.5948, 0.4158], ["O", 0.2068, 0.045, 0.6303], ["O", 0.8609, 0.2257, 0.5803], ["O", 0.4804, 0.2022, 0.6655], ["O", 0.649, 0.6692, 0.5897], ["O", 0.4814, 0.7128, 0.3891], ["Al", 0.4176, 0.0143, 0.5546], ["O", 0.8161, 0.547, 0.2428], ["Al", 0.0986, 0.6573, 0.6566], ["Al", 0.5557, 0.447, 0.4264], ["O", 0.4989, 0.9508, 0.8069], ["O", 0.3209, 0.465, 0.3499], ["O", 0.449, 0.1676, 0.5636], ["O", 0.3815, 0.417, 0.7383], ["Al", 0.7575, 0.0029, 0.3071], ["O", 0.6015, 0.3515, 0.4632], ["Al", 0.6672, 0.0072, 0.8], ["O", 0.004, 0.2458, 0.8573], ["O", 0.764, 0.3405, 0.7071], ["O", 0.8932, 0.4588, 0.528], ["O", 0.5051, 0.8833, 0.4647], ["O", 0.0685, 0.4878, 0.4428], ["Al", 0.5355, 0.2318, 0.833], ["Al", 0.9233, 0.4251, 0.6869], ["O", 0.6061, 0.488, 0.6674], ["O", 0.3693, 0.486, 0.5474], ["O", 0.7838, 0.1563, 0.7692], ["O", 0.4251, 0.9196, 0.3857], ["O", 0.4582, 0.7509, 0.5707], ["O", 0.7275, 0.0065, 0.5203], ["Al", 0.0039, 0.2716, 0.6179], ["Al", 0.6601, 0.5239, 0.6047], ["Al", 0.3716, 0.8879, 0.4478], ["O", 0.3074, 0.8097, 0.882], ["O", 0.5634, 0.4272, 0.557], ["O", 0.8929, 0.3979, 0.8001], ["O", 0.0156, 0.1324, 0.6133], ["Al", 0.1845, 0.7271, 0.3215], ["O", 0.3181, 0.9027, 0.601], ["O", 0.4241, 0.5699, 0.6431], ["O", 0.8935, 0.7728, 0.3008], ["Al", 0.2681, 0.5361, 0.6512], ["O", 0.023, 0.2367, 0.2684], ["Al", 0.4884, 0.2309, 0.3415], ["Al", 0.9524, 0.5971, 0.5702], ["O", 0.3486, 0.3264, 0.6371], ["O", 0.4545, 0.3356, 0.3778], ["Al", 0.4847, 0.624, 0.4445], ["Al", 0.2607, 0.3461, 0.5823], ["Al", 0.8801, 0.9939, 0.6362], ["O", 0.0036, 0.2991, 0.3577], ["Al", 0.5609, 0.8793, 0.3982], ["Al", 0.7419, 0.2765, 0.7735], ["O", 0.7244, 0.951, 0.6173], ["O", 0.1641, 0.3929, 0.621], ["Al", 0.2167, 0.6134, 0.4265], ["H", 0.6146, 0.5903, 0.2252], ["H", 0.0853, 0.2911, 0.2439], ["H", 0.6624, 0.9534, 0.2183], ["H", 0.3962, 0.3088, 0.2725], ["H", 0.3617, 0.7783, 0.8921], ["H", 0.004, 0.4744, 0.9221], ["H", 0.8158, 0.0616, 0.864], ["H", 0.7092, 0.5259, 0.8649]]}, "structure_after_r2scan": {"lattice_angstrom": [[12.271, 0.0, 0.0], [-6.135, 10.627, 0.0], [0.0, 0.0, 25.881]], "sites_fractional": [["Mo", 0.1304, 0.7158, 0.0684], ["Te", 0.7949, 0.3754, 0.9975], ["Te", 0.7966, 0.3761, 0.1373], ["Mo", 0.3019, 0.0452, 0.0683], ["Te", 0.9653, 0.7091, 0.996], ["Te", 0.9632, 0.7109, 0.1377], ["Mo", 0.1293, 0.2137, 0.0667], ["Te", 0.7986, 0.8768, 0.9952], ["Te", 0.7992, 0.8756, 0.1355], ["Mo", 0.3035, 0.5432, 0.0673], ["Te", 0.963, 0.2097, 0.9961], ["Te", 0.9619, 0.2089, 0.1367], ["Mo", 0.4577, 0.8712, 0.0675], ["Te", 0.1326, 0.5458, 0.0018], ["Te", 0.1312, 0.5427, 0.1356], ["Mo", 0.4584, 0.3709, 0.0667], ["Te", 0.1322, 0.0442, 0.9988], ["Te", 0.129, 0.0432, 0.135], ["Mo", 0.6309, 0.7146, 0.0656], ["Te", 0.2966, 0.376, 0.9964], ["Te", 0.2962, 0.375, 0.1374], ["Mo", 0.8011, 0.0424, 0.0661], ["Te", 0.4631, 0.7104, 0.9964], ["Te", 0.4659, 0.7099, 0.1373], ["Mo", 0.6286, 0.2138, 0.0671], ["Te", 0.2955, 0.8788, 0.9985], ["Te", 0.297, 0.8774, 0.1391], ["Mo", 0.8022, 0.5438, 0.0669], ["Te", 0.4627, 0.2091, 0.9964], ["Te", 0.4646, 0.2112, 0.1382], ["Mo", 0.961, 0.872, 0.0659], ["Te", 0.6306, 0.5421, 0.9984], ["Te", 0.6298, 0.5429, 0.1331], ["Mo", 0.9587, 0.3714, 0.0672], ["Te", 0.628, 0.0419, 0.999], ["Te", 0.6302, 0.0431, 0.1339], ["O", 0.153, 0.3238, 0.525], ["O", 0.9352, 0.1894, 0.4553], ["O", 0.2509, 0.1928, 0.5607], ["O", 0.6948, 0.121, 0.4218], ["O", 0.6311, 0.9709, 0.3446], ["O", 0.8438, 0.3664, 0.4301], ["O", 0.9771, 0.5018, 0.6285], ["O", 0.7008, 0.2729, 0.8476], ["O", 0.589, 0.7255, 0.4949], ["O", 0.0599, 0.67, 0.2711], ["Al", 0.8051, 0.4461, 0.3741], ["O", 0.9603, 0.2898, 0.6807], ["O", 0.2398, 0.4958, 0.7156], ["Al", 0.4972, 0.615, 0.5764], ["Al", 0.3787, 0.9255, 0.8431], ["O", 0.255, 0.6595, 0.6396], ["O", 0.3313, 0.9455, 0.4988], ["O", 0.7133, 0.3447, 0.6074], ["Al", 0.2921, 0.4195, 0.4837], ["Al", 0.984, 0.7508, 0.405], ["O", 0.8435, 0.793, 0.5068], ["O", 0.515, 0.3473, 0.8301], ["O", 0.3005, 0.7414, 0.7543], ["O", 0.1987, 0.285, 0.4362], ["Al", 0.2427, 0.8495, 0.7426], ["Al", 0.1092, 0.0539, 0.5774], ["O", 0.2361, 0.8998, 0.8055], ["O", 0.5789, 0.1938, 0.7672], ["Al", 0.6637, 0.1313, 0.3473], ["O", 0.2641, 0.321, 0.8179], ["Al", 0.5711, 0.8547, 0.5229], ["O", 0.1523, 0.807, 0.6879], ["Al", 0.0222, 0.3725, 0.8376], ["Al", 0.0052, 0.9023, 0.4973], ["Al", 0.3576, 0.1847, 0.6129], ["O", 0.4273, 0.4448, 0.4421], ["O", 0.0382, 0.6628, 0.51], ["O", 0.9653, 0.4046, 0.2395], ["O", 0.2338, 0.6287, 0.3577], ["Al", 0.046, 0.8044, 0.2926], ["O", 0.8307, 0.6111, 0.5854], ["Al", 0.6805, 0.2547, 0.4427], ["Al", 0.9673, 0.3275, 0.418], ["O", 0.6544, 0.2731, 0.371], ["O", 0.1348, 0.0675, 0.838], ["O", 0.3403, 0.1585, 0.7665], ["O", 0.9772, 0.4408, 0.8894], ["Al", 0.7757, 0.0551, 0.4572], ["O", 0.3934, 0.9695, 0.7248], ["Al", 0.3971, 0.8024, 0.6173], ["Al", 0.6006, 0.753, 0.2736], ["O", 0.7266, 0.9073, 0.4265], ["Al", 0.0465, 0.1835, 0.3304], ["Al", 0.6527, 0.2442, 0.6603], ["O", 0.6729, 0.1087, 0.6504], ["O", 0.6711, 0.2322, 0.5132], ["O", 0.5456, 0.977, 0.5638], ["Al", 0.7504, 0.5971, 0.2965], ["O", 0.0752, 0.2277, 0.7581], ["O", 0.5307, 0.1073, 0.31], ["O", 0.6298, 0.9101, 0.7428], ["Al", 0.2378, 0.0939, 0.312], ["O", 0.4952, 0.8568, 0.671], ["O", 0.4437, 0.6856, 0.2815], ["O", 0.0333, 0.053, 0.509], ["O", 0.1621, 0.4719, 0.8038], ["O", 0.4054, 0.0826, 0.8547], ["Al", 0.8364, 0.4207, 0.8593], ["Al", 0.393, 0.9695, 0.3304], ["O", 0.9145, 0.0271, 0.3317], ["Al", 0.8119, 0.7441, 0.5737], ["Al", 0.5636, 0.2962, 0.5242], ["O", 0.8531, 0.0282, 0.6964], ["O", 0.1144, 0.91, 0.547], ["O", 0.8798, 0.8156, 0.4055], ["O", 0.7122, 0.8241, 0.3223], ["O", 0.6822, 0.9136, 0.2454], ["Al", 0.1747, 0.8809, 0.6208], ["Al", 0.2266, 0.3826, 0.7616], ["O", 0.0565, 0.5586, 0.7185], ["O", 0.08, 0.7232, 0.604], ["O", 0.9023, 0.4352, 0.3276], ["O", 0.082, 0.8594, 0.4519], ["O", 0.2962, 0.8482, 0.292], ["O", 0.0916, 0.7744, 0.3557], ["Al", 0.9242, 0.1713, 0.7296], ["O", 0.6408, 0.6301, 0.2613], ["Al", 0.7113, 0.0621, 0.5824], ["O", 0.3215, 0.5684, 0.4593], ["Al", 0.2592, 0.0524, 0.8201], ["Al", 0.9341, 0.3122, 0.2949], ["O", 0.7423, 0.9852, 0.8556], ["O", 0.3356, 0.0694, 0.3547], ["O", 0.7037, 0.5061, 0.3551], ["Al", 0.1881, 0.5789, 0.7541], ["Al", 0.0769, 0.1994, 0.4818], ["Al", 0.371, 0.6134, 0.3379], ["Al", 0.3949, 0.3212, 0.79], ["O", 0.3839, 0.2085, 0.2787], ["O", 0.23, 0.7432, 0.4516], ["Al", 0.7944, 0.3154, 0.5593], ["O", 0.6384, 0.6193, 0.4249], ["O", 0.8116, 0.5424, 0.8708], ["Al", 0.7378, 0.7707, 0.4527], ["Al", 0.6693, 0.9671, 0.678], ["O", 0.9234, 0.8831, 0.6066], ["Al", 0.4657, 0.8714, 0.7391], ["O", 0.7922, 0.1635, 0.3041], ["O", 0.1157, 0.964, 0.2838], ["Al", 0.3123, 0.3355, 0.3827], ["Al", 0.1086, 0.1899, 0.8259], ["Al", 0.958, 0.5246, 0.4687], ["Al", 0.8587, 0.8631, 0.3443], ["Al", 0.4435, 0.1292, 0.7277], ["Al", 0.1633, 0.8175, 0.4981], ["Al", 0.4589, 0.446, 0.6744], ["O", 0.1911, 0.1939, 0.3425], ["Al", 0.9296, 0.5132, 0.2642], ["O", 0.9062, 0.5875, 0.4175], ["O", 0.2104, 0.038, 0.6304], ["O", 0.8599, 0.2215, 0.5796], ["O", 0.485, 0.1925, 0.6657], ["O", 0.6533, 0.6561, 0.5901], ["O", 0.4826, 0.7075, 0.3885], ["Al", 0.4228, 0.0083, 0.5554], ["O", 0.7987, 0.5264, 0.2528], ["Al", 0.1065, 0.6516, 0.6579], ["Al", 0.5725, 0.4515, 0.4124], ["O", 0.5075, 0.9417, 0.8073], ["O", 0.3205, 0.4587, 0.3482], ["O", 0.4499, 0.1613, 0.5618], ["O", 0.386, 0.4062, 0.7369], ["Al", 0.7592, 0.9971, 0.3062], ["O", 0.598, 0.3437, 0.4559], ["Al", 0.6753, 0.9985, 0.8003], ["O", 0.0121, 0.234, 0.8569], ["O", 0.7729, 0.3359, 0.7097], ["O", 0.8961, 0.4517, 0.5291], ["O", 0.5086, 0.8755, 0.4653], ["O", 0.0697, 0.4805, 0.4431], ["Al", 0.5435, 0.2247, 0.8331], ["Al", 0.9306, 0.4186, 0.6874], ["O", 0.6096, 0.4757, 0.6668], ["O", 0.3782, 0.4762, 0.5449], ["O", 0.7905, 0.1475, 0.7691], ["O", 0.4295, 0.916, 0.3865], ["O", 0.4638, 0.7429, 0.5711], ["O", 0.7314, 0.0001, 0.5204], ["Al", 0.0059, 0.2657, 0.6163], ["Al", 0.6705, 0.5022, 0.6049], ["Al", 0.3756, 0.8809, 0.4485], ["O", 0.3267, 0.8042, 0.886], ["O", 0.5722, 0.4205, 0.5546], ["O", 0.9031, 0.3877, 0.8013], ["O", 0.0171, 0.1257, 0.611], ["Al", 0.1814, 0.7153, 0.3207], ["O", 0.3245, 0.8963, 0.6019], ["O", 0.4269, 0.5594, 0.6417], ["O", 0.885, 0.7542, 0.3069], ["Al", 0.2716, 0.5267, 0.6504], ["O", 0.0262, 0.2338, 0.269], ["Al", 0.4854, 0.217, 0.3375], ["Al", 0.9613, 0.5907, 0.5715], ["O", 0.3531, 0.3191, 0.6355], ["O", 0.4561, 0.3281, 0.3702], ["Al", 0.4897, 0.6175, 0.4429], ["Al", 0.2647, 0.3385, 0.5802], ["Al", 0.8844, 0.9864, 0.6353], ["O", 0.0045, 0.292, 0.3578], ["Al", 0.5641, 0.8737, 0.3987], ["Al", 0.7504, 0.269, 0.7751], ["O", 0.7286, 0.9449, 0.617], ["O", 0.1676, 0.3856, 0.6184], ["Al", 0.2195, 0.6051, 0.4271], ["H", 0.6156, 0.5821, 0.2292], ["H", 0.081, 0.2763, 0.2405], ["H", 0.6481, 0.9483, 0.2207], ["H", 0.3906, 0.2823, 0.2627], ["H", 0.3837, 0.7768, 0.8972], ["H", 0.0209, 0.4779, 0.9216], ["H", 0.8245, 0.054, 0.8646], ["H", 0.7306, 0.5321, 0.8622]]}, "definitions": "The barrier for holes is the channel's valence edge less the insulator's, and that for electrons is the insulator's conduction edge less the channel's. By our own rule, the glass's valence edge passes over one filled level for every 20 anions, which in oxides usually puts it 0.2 to 0.7 eV under the highest, and with nitrogen can put it further. Its conduction edge passes over up to as many empty levels that are spread over fewer than ten atoms.", "run_times": ["r²SCAN and HSE06 on the channel in our DFT code, 2 runs (3 to 12 atoms): 17 to 235 s each on 16 vCPUs (AMD EPYC, Intel Xeon).", "melt, quench and vibrations of the glass with PET-MAD, 6 runs (125 atoms): 1,840 to 2,189 s each on 4 vCPUs (Intel Xeon).", "r²SCAN relaxation of the glass in our DFT code, 6 runs (125 atoms): 111 to 282 s each on 16 vCPUs (AMD EPYC, Intel Xeon).", "levels of the glass in our DFT code, once with HSE06 and twice with dielectric-dependent PBE0, 6 runs (125 atoms): 141 to 354 s each on 16 vCPUs (AMD EPYC, Intel Xeon).", "melt and quench of the film with PET-MAD, 16 runs (182 atoms): 1,233 to 3,356 s each on 4 vCPUs (AMD EPYC, Intel Xeon).", "relaxation of the sheet on the film with PET-MAD and D3, 16 runs (218 atoms): 474 to 2,019 s each on 4 vCPUs (AMD EPYC, Intel Xeon).", "r²SCAN+rVV10 relaxation of the stack in our DFT code, 16 runs (218 atoms): 85 to 176 s each on 16 vCPUs (AMD EPYC, Intel Xeon)."]}